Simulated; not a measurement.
{"formula": "BaAl2Te2Se2", "space_group": "Cccm", "property": "lattice thermal conductivity", "of": {"temperature_K": 300}, "method": {"name": "the phonons' Boltzmann equation with three-phonon, four-phonon and isotope scattering, and wave-like tunnelling between branches, on forces from r²SCAN+rVV10", "program": "The DFT code, phono3py 4.13 and FourPhonon 1.3, with our own scripts for the force constants", "known_error": "In our test of r²SCAN near 300 K on 44 crystals that are bonded in three dimensions, it lay typically 13% above single crystals' measured values and 50% above polycrystals', and one in ten was off by a factor of 2."}, "notes": ["Te and Se are ordered here on sites with like surroundings, over which a real sample may mix them at random. The conductivity is the ordered model's. Scattering by disorder is left out, so the disordered alloy's may be several times lower, above all where it mixes unlike masses.", "The conductivity is a mean over directions, for the perfect lattice as it is at 0 K, whether or not that survives to this temperature.", "The force constants were fitted to the forces in 100 randomly displaced supercells, with Born charges found by perturbation theory with r²SCAN.", "The strongest bonds set the cubic forces' share, which says little of a loosely held atom.", "The carriers' medians are weighted by the heat that each mode carries, and that of the free path needn't be the product of the other two. These medians follow whichever modes still carry the heat, so more scattering can raise them.", "The carriers' speed along a direction is only its part that way, and the figures that name no direction are of the mean.", "Branches are counted from the lowest at each wavevector.", "The phonons' mesh has 550 wavevectors, and a listed mode's share of the heat is that of all its equivalent wavevectors together. The modes nearest Γ also stand for the longer waves that the mesh misses, so their shares, and those of the lowest frequencies, depend on the mesh.", "Tunnelling between branches is in the conductivity, and is left out of the shares of the heat and of the medians.", "Wavevectors q are in the reciprocal axes of the conventional cell.", "The values leave out spin–orbit coupling.", "The remaining notes are on the crystal's structure and ground state.", "The gap in r²SCAN+rVV10 is typically 20 to 30% too narrow, by our tests."], "values": {"conductivity_W_per_m_K": 1.5, "conductivity_by_axis_W_per_m_K": {"a": 2.4, "b": 1.1, "c": 1.1}, "isotopically_pure_conductivity_W_per_m_K": 1.5, "conductivity_in_100_nm_grains_W_per_m_K": 1.1, "conductivity_by_axis_within_one_100_nm_grain_W_per_m_K": {"a": 1.8, "b": 0.86, "c": 0.75}, "frequency_below_which_heat_is_carried_in_100_nm_grains_cm-1": {"50%": 45, "90%": 318}, "percent_of_heat_by_the_lowest_three_branches_in_100_nm_grains": 40, "lattice_thermal_diffusivity_mm2_per_s": 1.3, "isochoric_heat_capacity_MJ_per_m3_K": 1.2, "heat_carriers": {"median_free_path_nm": 18, "median_speed_km_per_s": 1.6, "median_lifetime_ps": 10.0, "percent_of_heat_capacity_that_carries_half_the_heat": 1.4}, "heat_carriers_along_the_best_direction": {"median_speed_km_per_s": 1.4, "median_lifetime_ps": 8.6, "percent_of_heat_capacity_that_carries_half_the_heat": 1.3}, "heat_carriers_along_the_worst_direction": {"median_speed_km_per_s": 1.3, "median_lifetime_ps": 13, "percent_of_heat_capacity_that_carries_half_the_heat": 0.35}, "frequency_below_which_heat_is_carried_cm-1": {"50%": 34, "90%": 131}, "percent_of_heat_by_frequency_cm-1": {"0 to 50": 65, "50 to 100": 21, "100 to 150": 4, "150 to 200": 0, "200 to 250": 0, "250 to 300": 0, "300 to 350": 5, "over 350": 4}, "percent_of_heat_by_branch": {"1": 16, "2": 18, "3": 19, "4": 7, "5": 5, "6": 3, "7 to 42": 31}, "modes_that_carry_the_most_heat": [{"branch": 3, "at": "q = (1/11, 0, 0)", "equivalent_wavevectors": 2, "frequency_cm-1": 19, "speed_km_per_s": 4.0, "lifetime_ps": 100, "percent_of_heat": 5.8}, {"branch": 3, "at": "q = (1/11, 0, 1/5)", "equivalent_wavevectors": 4, "frequency_cm-1": 23, "speed_km_per_s": 3.1, "lifetime_ps": 39, "percent_of_heat": 2.8}, {"branch": 1, "at": "q = (1/11, 0, 0)", "equivalent_wavevectors": 2, "frequency_cm-1": 6, "speed_km_per_s": 1.4, "lifetime_ps": 320, "percent_of_heat": 2.2}, {"branch": 2, "at": "q = (1/11, 0, 1/5)", "equivalent_wavevectors": 4, "frequency_cm-1": 16, "speed_km_per_s": 2.1, "lifetime_ps": 65, "percent_of_heat": 2.1}, {"branch": 2, "at": "q = (0, 0, 1/5)", "equivalent_wavevectors": 2, "frequency_cm-1": 8, "speed_km_per_s": 1.4, "lifetime_ps": 220, "percent_of_heat": 2.1}, {"branch": 3, "at": "q = (0, 0, 1/5)", "equivalent_wavevectors": 2, "frequency_cm-1": 18, "speed_km_per_s": 3.1, "lifetime_ps": 42, "percent_of_heat": 1.9}, {"branch": 2, "at": "q = (1/11, 1/5, 0)", "equivalent_wavevectors": 4, "frequency_cm-1": 15, "speed_km_per_s": 2.0, "lifetime_ps": 67, "percent_of_heat": 1.9}, {"branch": 3, "at": "q = (1/11, 1/5, 0)", "equivalent_wavevectors": 4, "frequency_cm-1": 27, "speed_km_per_s": 3.5, "lifetime_ps": 18, "percent_of_heat": 1.7}], "heat_capacity_weighted_anharmonic_linewidth_percent_of_frequency": 1.8, "cubic_forces_at_classical_thermal_displacements_percent_of_harmonic": 19, "four_phonon_percent_of_heat_carrying_phonons_scattering": 10, "tunnelling_percent_of_conductivity": 6}, "structure": {"cell": {"a": 6.497, "b": 11.754, "c": 11.789}, "sites": [["Ba", "4a", 0, 0, 0.25], ["Al", "8l", 0.0164, 0.2536, 0], ["Te", "8l", 0.2481, 0.9182, 0], ["Se", "8k", 0.25, 0.25, 0.1581]], "relaxed_in": "r²SCAN+rVV10", "starting_structure": "a calculated one, made by putting other elements into a structure from the Materials Project or the Crystallography Open Database and relaxing it with the learned potential PET-OMat"}, "ground_state": {"method": "r²SCAN+rVV10", "program": "dft", "energy_above_hull_meV_per_atom": 25, "magnetic_order": "none"}, "notes_on_the_results": {"notes": ["The conductivity would be 12% higher without four-phonon scattering, and 1% lower in the relaxation-time approximation.", "Our own correction for the longest sound waves, which phono3py's mesh samples poorly, gives 11% of the conductivity.", "The grains' walls are taken to scatter every phonon. The conductivity in grains includes 0.09 W/(m K) of tunnelling, which was calculated again with the walls' scattering added to the modes' widths. The values by axis within one grain include tunnelling.", "Tunnelling isn't calculated again for the mean values without four-phonon scattering and with one isotope of each element, but is held at 0.09 W/(m K).", "By the fitted force constants, the lowest optical mode at Γ is 26 cm⁻¹, with 64% of its kinetic energy on Ba and 31% on Te; and the lowest mode of the waves that double the cell, at q = (0, 0, 1/2), is 18 cm⁻¹, with 38% of its kinetic energy on Te, 33% on Ba and 21% on Se. Under 40 cm⁻¹ the fit can be off by tens of cm⁻¹, and can hide a weak instability. A mode can be low because its atoms are heavy, so these shares needn't show which atom is held most loosely.", "A separate calculation of its harmonic spectrum, by frozen waves, found no imaginary mode at its own wavevectors."]}, "run_times": {"this_property": ["Drawing of randomly displaced supercells: 2 s on 4 vCPUs (Intel Xeon).", "r²SCAN+rVV10 single point, 104 runs: from 9 s (56 atoms, 3 k-points) to 75 s (70 atoms, 16 k-points) on 16 vCPUs (AMD EPYC), summing to 34 min.", "r²SCAN DFPT permittivity and Born charges with their ground state (14 atoms, 48 k-points, further k-points of its own for the field's response): 22 s on 16 vCPUs (AMD EPYC).", "phono3py and FourPhonon, phonon Boltzmann transport with three-phonon scattering and randomly sampled four-phonon processes, after a fit of force constants to given forces (14 atoms, 550 three-phonon q-points): 4.5 min on 16 vCPUs (Intel Xeon).", "Together these used 10 vCPU-hours."]}}